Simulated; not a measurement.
{"formula": "Fe2IrGa", "space_group": "F-43m", "property": "Bader charges", "method": {"name": "r²SCAN, with Bader's analysis of the density", "program": "our DFT code", "known_error": "In our tests on over 100 crystals, our DFT code's and VASP's mean charges of an element differed by 0.01 e in the median, and by about 0.3 e at most, in perchlorates, where our DFT code's match a calculation with all the electrons."}, "notes": ["Sites are numbered by element in the order of the structure's list, and are given only where an element's atoms differ by 0.05 e or more.", "A Bader charge is not an oxidation state: in a salt it's usually smaller, and in an alloy it also counts how the atoms share the space.", "Our own script averages the atoms' charges, and gives any maximum of the density on a bond between two like atoms of a non-metal or metalloid to those atoms.", "Electrons between the atoms, as in an electride, count as an atom's unless the density has a maximum there.", "The values leave out spin–orbit coupling.", "The remaining notes are on the crystal's structure and ground state.", "r²SCAN puts the magnetic metals Cr, Fe and Co too low in energy beside many of their compounds, so one that has been made can seem unstable, most of all where that element is among its competing phases.", "r²SCAN can give a metal moments that are too large, or that the real one lacks, and can choose the wrong order."], "structure": {"cell": {"a": 5.919}, "sites": [["Fe", "4a", 0, 0, 0], ["Fe", "4c", 0.25, 0.25, 0.25], ["Ir", "4b", 0.5, 0.5, 0.5], ["Ga", "4d", 0.75, 0.75, 0.75]], "relaxed_in": "r²SCAN", "starting_structure": "a calculated one from the Open Quantum Materials Database"}, "values": {"mean_charges_e": {"Fe": 0.41, "Ir": -1.28, "Ga": 0.47}, "charges_of_unlike_sites_e": {"Fe1": 0.31, "Fe2": 0.5}, "mean_basin_volumes_Å3": {"Fe": 10.8, "Ir": 19.2, "Ga": 11.2}}, "ground_state": {"method": "r²SCAN", "program": "our DFT code", "energy_above_hull_meV_per_atom": 22, "magnetic_order": "ferromagnetic"}, "run_times": {"this_property": ["Our DFT code, r²SCAN single point with Bader charges (4 atoms, 16×16×16 k-mesh, spin-polarised): 43 s on 4 vCPUs (AMD EPYC)."]}}